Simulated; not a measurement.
{"formula": "La2P4O13", "space_group": "C2/c", "property": "phonon spectrum", "method": {"name": "harmonic phonons by finite displacements in r²SCAN", "program": "The DFT code for the forces and phonopy 4.13 for the interpolation, with our own scripts for the force constants and sums", "known_error": "In our tests of r²SCAN on insulators without moments, the highest optical frequency at Γ, without any longitudinal shift, was typically 1.3% from the measured one (91 crystals) and the entropy at 298 K 1.2% (62), with nine in ten within about 6 and 4%, but one soft polar mode was 30% too low."}, "notes": ["The force constants are from frozen waves at 6 distinct wavevectors, on a superlattice that is at least 14 Å across.", "The LO–TO splitting is from Born charges and ε∞ found by perturbation theory with r²SCAN.", "The optical frequencies at Γ are without the shift of the longitudinal modes.", "The sums over the modes are given whether or not the crystal survives to each temperature, and leave out anharmonicity and thermal expansion.", "An instability between the calculated wavevectors could be missed, as could a weak one to a uniform strain.", "The Debye temperature is that of a Debye spectrum with the same mean frequency, and can lie far from the usual one, which rests on the sound waves.", "The dispersion's lines are in the reciprocal axes of the conventional cell, and run from Γ up to the wave that doubles the primitive cell. A point with * is interpolated, which is least sure for the lowest branches, and can make a real mode imaginary. At ζ = 0 the longitudinal modes have their shift for that direction. Only the lowest and the highest modes are listed, and … stands for the rest.", "Wavevectors q are in the reciprocal axes of the conventional cell.", "The remaining notes are on the crystal's structure and ground state.", "The gap in r²SCAN is typically 20 to 30% too narrow, by our tests."], "caution": "The crystal's structure or ground state is in some doubt; see the notes after the results.", "values": {"has_imaginary_modes": false, "highest_frequency_cm-1": 1284, "optical_frequencies_at_gamma_cm-1": [60, 61, 71, 80, 81, 93, 94, 104, 104, 108, 110, 112, 114, 120, 133, 134, 136, 141, 147, 149, 154, 155, 160, 165, 168, 175, 182, 183, 190, 194, 204, 232, 233, 233, 235, 245, 250, 253, 258, 262, 262, 283, 285, 312, 315, 330, 330, 334, 349, 351, 355, 366, 368, 380, 382, 423, 424, 444, 453, 460, 463, 471, 484, 491, 492, 505, 509, 511, 521, 526, 532, 564, 566, 570, 574, 576, 576, 578, 581, 663, 668, 727, 728, 777, 784, 933, 946, 989, 996, 996, 1016, 1054, 1056, 1060, 1061, 1074, 1080, 1081, 1083, 1085, 1091, 1099, 1104, 1162, 1166, 1179, 1205, 1213, 1217, 1220, 1281], "highest_longitudinal_frequency_at_gamma_cm-1": 1284, "frequencies_at_zone_boundary_cm-1": {"q = (0, 0, 1/2)": [35, 35, 37, 37, 70, 70, 90, 90, 96, 96, 100, 100, 105, 105, 110, 110, 130, 130, 134, 134, 141, 141, 151, 151, 154, 154, 173, 173, 179, 179, 183, 183, 198, 198, 232, 232, 238, 238, 252, 252, 259, 259, 283, 283, 286, 286, 314, 314, 330, 330, 341, 341, 353, 353, 369, 369, 382, 382, 423, 423, 449, 449, 463, 463, 483, 483, 492, 492, 508, 508, 520, 520, 529, 529, 564, 564, 573, 573, 578, 578, 584, 584, 666, 666, 727, 727, 781, 781, 946, 946, 992, 992, 1013, 1013, 1057, 1057, 1059, 1059, 1077, 1077, 1085, 1085, 1089, 1089, 1102, 1102, 1164, 1164, 1208, 1208, 1218, 1218, 1281, 1281], "q = (1, 0, 0)": [43, 55, 61, 72, 77, 90, 93, 96, 99, 102, 105, 114, 114, 119, 121, 124, 126, 130, 130, 137, 139, 141, 145, 145, 153, 162, 163, 167, 171, 175, 178, 182, 186, 188, 222, 226, 235, 238, 244, 247, 249, 251, 258, 269, 295, 296, 304, 304, 315, 326, 336, 348, 358, 368, 369, 372, 379, 383, 420, 436, 440, 442, 466, 468, 475, 481, 497, 509, 513, 516, 544, 546, 546, 547, 556, 565, 566, 573, 574, 577, 581, 581, 680, 683, 713, 719, 765, 776, 939, 944, 1004, 1008, 1010, 1020, 1057, 1061, 1064, 1065, 1080, 1080, 1082, 1088, 1091, 1101, 1102, 1102, 1161, 1164, 1170, 1189, 1235, 1244, 1248, 1266], "q = (1, 0, 1/2)": [56, 56, 65, 65, 86, 86, 93, 93, 100, 100, 110, 110, 117, 117, 117, 117, 130, 130, 136, 136, 139, 139, 149, 149, 152, 152, 163, 163, 172, 172, 182, 182, 184, 184, 232, 232, 239, 239, 240, 240, 250, 250, 263, 263, 296, 296, 303, 303, 320, 320, 343, 343, 363, 363, 370, 370, 381, 381, 427, 427, 441, 441, 466, 466, 481, 481, 500, 500, 516, 516, 544, 544, 548, 548, 560, 560, 571, 571, 573, 573, 582, 582, 682, 682, 716, 716, 771, 771, 942, 942, 1007, 1007, 1014, 1014, 1059, 1059, 1064, 1064, 1080, 1080, 1085, 1085, 1093, 1093, 1103, 1103, 1162, 1162, 1182, 1182, 1237, 1237, 1259, 1259], "q = (1/2, 1/2, 1/2)": [56, 67, 71, 78, 79, 83, 93, 97, 98, 106, 107, 109, 118, 121, 124, 124, 128, 132, 137, 137, 141, 148, 153, 154, 156, 160, 165, 167, 170, 175, 178, 183, 183, 191, 222, 225, 229, 230, 250, 253, 265, 267, 271, 275, 290, 294, 308, 308, 328, 330, 339, 344, 357, 359, 366, 372, 381, 384, 422, 424, 443, 446, 465, 465, 479, 482, 496, 498, 505, 509, 531, 531, 534, 539, 561, 564, 566, 570, 575, 578, 583, 584, 670, 671, 720, 721, 779, 780, 936, 939, 995, 996, 1005, 1009, 1058, 1058, 1069, 1075, 1079, 1080, 1084, 1086, 1096, 1102, 1109, 1111, 1170, 1174, 1184, 1202, 1217, 1221, 1232, 1275], "q = (1/2, 1/2, 0)": [58, 62, 68, 68, 82, 85, 95, 99, 102, 104, 106, 112, 114, 117, 122, 125, 128, 131, 132, 141, 144, 148, 152, 152, 154, 162, 163, 169, 174, 180, 180, 185, 190, 192, 219, 226, 233, 234, 244, 248, 263, 267, 269, 273, 291, 292, 306, 311, 328, 331, 336, 346, 356, 360, 367, 371, 382, 382, 420, 426, 442, 447, 465, 466, 475, 483, 496, 498, 502, 512, 530, 531, 535, 538, 558, 566, 569, 571, 574, 578, 582, 583, 669, 673, 719, 722, 776, 784, 937, 938, 995, 997, 1002, 1010, 1056, 1060, 1067, 1077, 1079, 1079, 1082, 1087, 1092, 1104, 1109, 1120, 1167, 1167, 1183, 1205, 1217, 1221, 1232, 1275]}, "dispersion_cm-1": {"(ζ, 0, 0)": {"ζ = 0": [0, 0, 0, 60, 61, 71, 80, 81, 93, 94, 104, 104, 108, 110, 112, 114, 121, "…", 1205, 1217, 1220, 1265, 1281], "ζ = 1/2*": [30, 33, 62, 67, 74, 85, 86, 89, 92, 101, 103, 104, 108, 112, 113, "…", 1201, 1223, 1227, 1260, 1273], "ζ = 1": [43, 55, 61, 72, 77, 90, 93, 97, 99, 102, 105, 114, 114, 119, 121, "…", 1189, 1235, 1244, 1248, 1266]}, "(0, ζ, 0)": {"ζ = 0": [0, 0, 0, 60, 61, 71, 80, 81, 94, 95, 104, 104, 108, 110, 112, 114, 120, "…", 1205, 1213, 1217, 1256, 1281], "ζ = 1/2*": [57, 68, 76, 76, 84, 85, 87, 99, 103, 105, 108, 109, 118, 119, 123, "…", 1188, 1220, 1226, 1253, 1258], "ζ = 1": [43, 55, 61, 72, 77, 90, 93, 97, 99, 102, 105, 114, 114, 119, 121, "…", 1189, 1235, 1244, 1248, 1266]}, "(0, 0, ζ)": {"ζ = 0": [0, 0, 0, 60, 61, 71, 80, 81, 93, 94, 104, 104, 108, 110, 112, 114, 121, "…", 1211, 1217, 1220, 1280, 1281], "ζ = 1/4*": [18, 19, 40, 51, 53, 78, 79, 85, 95, 95, 102, 104, 105, 109, 112, "…", 1210, 1217, 1220, 1280, 1281], "ζ = 1/2": [35, 35, 37, 37, 70, 70, 90, 90, 96, 96, 100, 100, 105, 105, 110, 110, 130, 130, 134, 134, 141, 141, 151, 151, 154, 154, 173, 173, 179, 179, "…", 1102, 1102, 1164, 1164, 1208, 1208, 1218, 1218, 1281, 1281]}}, "density_of_states": {"bin_width_cm-1": 100, "percent_of_modes": [8, 22, 11, 11, 8, 13, 2, 4, 0, 3, 10, 5, 4]}, "mean_frequency_cm-1": 498, "mean_frequency_by_element_cm-1": {"La": 139, "P": 643, "O": 509}, "debye_temperature_of_the_mean_frequency_K": 956, "widest_gap_cm-1": 148, "branch_groups": [{"branches": 34, "range_cm-1": [0, 206], "kinetic_energy_percent": {"O": 55, "La": 32, "P": 13}}, {"branches": 22, "range_cm-1": [219, 372], "kinetic_energy_percent": {"O": 84, "P": 11}}, {"branches": 2, "range_cm-1": [379, 384], "kinetic_energy_percent": {"O": 89, "P": 11}}, {"branches": 24, "range_cm-1": [419, 595], "kinetic_energy_percent": {"O": 76, "P": 23}}, {"branches": 2, "range_cm-1": [663, 683], "kinetic_energy_percent": {"P": 51, "O": 49}}, {"branches": 2, "range_cm-1": [713, 730], "kinetic_energy_percent": {"P": 60, "O": 40}}, {"branches": 2, "range_cm-1": [765, 785], "kinetic_energy_percent": {"P": 64, "O": 36}}, {"branches": 2, "range_cm-1": [933, 979], "kinetic_energy_percent": {"O": 83, "P": 17}}, {"branches": 4, "range_cm-1": [989, 1020], "kinetic_energy_percent": {"O": 78, "P": 22}}, {"branches": 12, "range_cm-1": [1054, 1137], "kinetic_energy_percent": {"O": 74, "P": 26}}, {"branches": 8, "range_cm-1": [1161, 1284], "kinetic_energy_percent": {"O": 59, "P": 41}}], "zero_point_energy_meV_per_atom": 92.7, "vibrational_free_energy_meV_per_atom": {"50 K": 92, "100 K": 91, "200 K": 82, "298 K": 67, "600 K": -10, "1000 K": -163}, "vibrational_entropy_J_per_K_mol_atoms": {"50 K": 1.4, "100 K": 4.9, "200 K": 11.7, "298 K": 17.5, "600 K": 30.7, "1000 K": 42.2}, "isochoric_heat_capacity_J_per_K_mol_atoms": {"50 K": 3.1, "100 K": 7.2, "200 K": 12.7, "298 K": 16.2, "600 K": 21.3, "1000 K": 23.4}, "isochoric_specific_heat_at_298_K_J_per_g_K": 0.504, "mean_on_site_force_constant_N_per_m": {"La": 206, "P": 1024, "O": 366}, "rms_displacement_along_one_axis_at_298_K_Å": {"La": 0.076, "P": 0.08, "O": 0.11}, "rms_displacement_along_one_axis_at_0_K_Å": {"La": 0.033, "P": 0.042, "O": 0.062}, "rms_displacement_by_axis_at_298_K_Å": {"La": {"a": 0.078, "b": 0.075, "c": 0.073}, "P": {"a": 0.079, "b": 0.082, "c": 0.075}, "O": {"a": 0.11, "b": 0.109, "c": 0.108}}}, "structure": {"cell": {"a": 12.155, "b": 7.043, "c": 13.385, "beta": 105.49}, "sites": [["La", "8f", 0.1875, 0.0049, 0.0512], ["P", "8f", 0.0073, 0.3444, 0.8617], ["P", "8f", 0.2329, 0.487, 0.6591], ["O", "4e", 0, 0.7449, 0.25], ["O", "8f", 0.0008, 0.1784, 0.5685], ["O", "8f", 0.1003, 0.4778, 0.6573], ["O", "8f", 0.1073, 0.4726, 0.8947], ["O", "8f", 0.2001, 0.0088, 0.2296], ["O", "8f", 0.2421, 0.1804, 0.4034], ["O", "8f", 0.2449, 0.3356, 0.0977]], "relaxed_in": "r²SCAN", "starting_structure": "a calculated one from the Alexandria database"}, "ground_state": {"method": "r²SCAN", "program": "dft", "energy_above_hull_meV_per_atom": 10, "magnetic_order": "none"}, "notes_on_the_results": {"notes": ["The zone's boundary is listed only where a wave doubles the cell. The softest mode there has 47% of its kinetic energy on La, 34% on O and 20% on P.", "The remaining notes are on the crystal's structure and ground state.", "Learned potentials relaxed some other structures of this formula and put them higher, and DFT didn't calculate them, so one may still be lower."]}, "run_times": {"this_property": ["r²SCAN single point, 262 runs: from 6 s (38 atoms, 24 k-points) to 62 s (76 atoms, 12 k-points) on 16 vCPUs, summing to 2.2 h.", "r²SCAN DFPT permittivity and Born charges with their ground state (38 atoms, 24 k-points, further k-points of its own for the field's response): 18 s on 16 vCPUs (AMD EPYC).", "phonopy, phonon spectrum and thermal properties from given force constants (38 atoms): 33 s on 4 vCPUs (Intel Xeon).", "phonopy, phonon density of states from given force constants (38 atoms): 9 s on 4 vCPUs (Intel Xeon).", "phonopy, phonon dispersion from given force constants (38 atoms): 2 s on 4 vCPUs (Intel Xeon).", "Together these used 36 vCPU-hours."]}}